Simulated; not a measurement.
{"series": "Kinks in the step along [011] on Rh(100)", "what_changes": "the kinks' spacing", "about": "These values are gathered from the members' own records, and the series may have further members that aren't given here. A pair of members is compared in the methods that have both. The methods disagree on it if two put it in opposite orders, each by more than any stated margin, and it's otherwise too close to tell if one is within that margin. Signs are counted likewise. A percentage is null where the mean size is within the margin. Agreement between methods doesn't show that they're right.", "quantities": [{"quantity": "the kink's energy, in meV", "methods_and_checks": ["Single points in VASP on PBEsol's structures, each stretched to the method's own bulk lattice, at 0 K and with no reconstruction. The slabs are about 12.5 Å thick, with 0.3 eV of smearing. The method missed our check against ten measured kink energies: r²SCAN+rVV10 was within about 35% on Cu, Ag and Ni, up to 53% high on Pt, and far off on Pb. It was far off on TiN too, in a comparison that isn't like for like."], "members": [{"member": "8.0 Å", "r²SCAN+rVV10": 211.0, "PBEsol": 228.0, "RPBE": 172.0, "LDA": 243.0}, {"member": "10.7 Å", "note": "A numerical check moves PBEsol's 232 meV by 43 meV, so the values may be off by about as much.", "r²SCAN+rVV10": 217.0, "PBEsol": 232.0, "RPBE": 178.0, "LDA": 247.0}], "agreement": {"margin": 15.0, "all methods": {"on_each_member's_sign": {"agree": 2, "disagree": 0}, "on_each_pair's_order": {"agree": 0, "disagree": 0, "too_close_to_tell": 1}}, "PBEsol against r²SCAN+rVV10": {"on_each_member's_sign": {"agree": 2, "disagree": 0}, "on_each_pair's_order": {"agree": 0, "disagree": 0, "too_close_to_tell": 1}, "mean_difference": 16.0, "mean_absolute_difference_as_percent_of_the_mean_size": 7.5, "mean_absolute_difference_in_changes_between_members_as_percent_of_their_mean_size": null}, "RPBE against r²SCAN+rVV10": {"on_each_member's_sign": {"agree": 2, "disagree": 0}, "on_each_pair's_order": {"agree": 0, "disagree": 0, "too_close_to_tell": 1}, "mean_difference": -39.0, "mean_absolute_difference_as_percent_of_the_mean_size": 18.2, "mean_absolute_difference_in_changes_between_members_as_percent_of_their_mean_size": null}, "LDA against r²SCAN+rVV10": {"on_each_member's_sign": {"agree": 2, "disagree": 0}, "on_each_pair's_order": {"agree": 0, "disagree": 0, "too_close_to_tell": 1}, "mean_difference": 31.0, "mean_absolute_difference_as_percent_of_the_mean_size": 14.5, "mean_absolute_difference_in_changes_between_members_as_percent_of_their_mean_size": null}}}]}